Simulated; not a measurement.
{"formula": "Fe2AlO4", "space_group": "P4_122", "property": "effective masses", "method": {"name": "r²SCAN+U without spin–orbit coupling or phonons, as the bare bands' conductivity masses, averaged over each edge's carriers at 300 K", "program": "The DFT code and BoltzTraP2 26.3.1"}, "notes": ["A carrier's mass is the harmonic mean over directions.", "The distance to the next band is the least at one k-point, among the states within 0.1 eV of the edge.", "A density-of-states mass is that of one band with both spins which would hold as many carriers.", "The moments are held in their order, which a real crystal may have lost at 300 K. Another order, even of nearly the same energy, can halve or double a heavy mass.", "These masses can depend strongly on the U, and with the same U two codes differed by a quarter in one of our tests. Real carriers in such a crystal may hop as small polarons, which are left out.", "Coordinates of k are in the reciprocal axes of the conventional cell.", "The remaining notes are on the crystal's structure and ground state.", "In our tests on oxides, the gap in r²SCAN with a U missed measured ones by 0.5 eV on average, and was about as often too wide as too narrow.", "r²SCAN+U can choose the wrong magnetic order, or give one to a crystal that really has none."], "caution": "Some of these results are doubtful; see the notes after them.", "values": {"electron_mass_mₑ": 9.4, "electron_masses_by_direction_mₑ": {"in the ab plane": 19, "along c": 4.7}, "electron_density_of_states_mass_mₑ": 4.6, "effective_density_of_conduction_states_at_300_K_per_cm3": 2.5e+20, "conduction_bottom_at": "Γ", "distance_to_the_next_conduction_band_of_its_spin_eV": 0.05, "distance_to_the_conduction_bottom_of_the_other_spin_eV": 2.0, "hole_mass_mₑ": 4.6, "hole_masses_by_direction_mₑ": {"in the ab plane": 4.6, "along c": 4.6}, "hole_density_of_states_mass_mₑ": 3.8, "effective_density_of_valence_states_at_300_K_per_cm3": 1.8e+20, "valence_top_at": "near k = (0.5, 0.5, 0.17)", "distance_to_the_next_valence_band_of_its_spin_eV": 0.0, "distance_to_the_valence_top_of_the_other_spin_eV": 1.36}, "structure": {"cell": {"a": 5.938, "c": 8.173}, "sites": [["Fe", "4a", 0, 0.2588, 0], ["Fe", "4c", 0.2499, 0.2499, 0.375], ["Al", "4b", 0.5, 0.2579, 0], ["O", "8d", 0.037, 0.2617, 0.7528], ["O", "8d", 0.2631, 0.4764, 0.983]], "relaxed_in": "r²SCAN+U (U = 2.5 eV on Fe)", "starting_structure": "a calculated one from the Open Quantum Materials Database"}, "ground_state": {"method": "r²SCAN+U", "program": "dft", "energy_above_hull_meV_per_atom": 12, "magnetic_order": "ferrimagnetic"}, "notes_on_the_results": {"notes": ["HSE06 puts the valence top at M, so the holes' masses may differ from these.", "The gap of these bands, 0.76 eV, is well under HSE06's, 1.30, but HSE06 can overstate the gaps of such compounds, so either may be the nearer.", "A check of the slopes at some points suggests that the interpolation makes the holes about 8% too heavy."], "on_the_method": {"known_error": "We have no test on magnets or on bands as narrow as its electrons' and holes', whose masses depend strongly on the functional and the U, and whose real carriers often hop as small polarons."}}, "run_times": {"this_property": ["r²SCAN+U single point with band energies, 6 runs (28 atoms, 150 k-points, spin-polarised): from 14 s (bands at 1 k-point) to 2.4 min (bands at 174 k-points) on 16 vCPUs, summing to 7.8 min.", "BoltzTraP2, band interpolation and Boltzmann transport (28 atoms, 12 bands, 306 irreducible k-points): 6 s on 4 vCPUs (AMD EPYC).", "Together these used 2.1 vCPU-hours."]}}